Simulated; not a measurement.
{"formula": "HfFe3Co8Ga4", "space_group": "R-3m", "property": "magnetocrystalline anisotropy and orbital moments", "method": {"name": "r²SCAN with spin–orbit coupling, in the projected form, by second variation, summed by tetrahedra", "program": "dft", "known_error": "On 20 ferromagnetic metals in our tests, given their measured structures and orders, it had the measured easy direction for 16 and the anisotropy constant within a factor of two for 10, but another order can reverse its sign. r²SCAN has no unique form for spins that can tilt. On 60 random magnets with small cells, in the DFT code but with smearing, older PAW data and coarser k-meshes, the spin–orbit part in its multicollinear form, which we trust less, differed from the projected form's by a median of 21%, and had the other sign for 6. In the projected form, second variation came within 10% of self-consistent runs for 56 of the 58 of those that had both."}, "notes": ["The anisotropy field is 2K/M, the magnetic hardness is √(K/μ₀M²), and the bound on the energy product is for a coercivity as large as that field.", "With so heavy an element, second variation can be a third off a self-consistent result.", "The anisotropy is for 0 K, and includes the dipolar energy. We haven't tested the orbital moments against measurements.", "An element's sites are numbered as they come in the structure.", "The remaining notes are on the crystal's structure and ground state.", "r²SCAN puts the magnetic metals Cr, Fe and Co too low in energy beside many of their compounds, so one that has been made can seem unstable, most of all where that element is among its competing phases.", "r²SCAN can give a metal moments that are too large, or that the real one lacks, and can choose the wrong order."], "structure": {"cell": {"a": 4.063, "c": 40.101}, "sites": [["Hf", "3a", 0, 0, 0], ["Fe", "3b", 0, 0, 0.5], ["Fe", "6c", 0, 0, 0.2481], ["Co", "6c", 0, 0, 0.0654], ["Co", "6c", 0, 0, 0.1872], ["Co", "6c", 0, 0, 0.3095], ["Co", "6c", 0, 0, 0.439], ["Ga", "6c", 0, 0, 0.1263], ["Ga", "6c", 0, 0, 0.3778]], "relaxed_in": "r²SCAN", "starting_structure": "a calculated one, made by putting other elements into a structure from the Materials Project or the Crystallography Open Database and relaxing it with the learned potential PET-OMat"}, "values": {"anisotropy_constant_MJ_per_m3": 0.17, "anisotropy_energy_meV_per_magnetic_atom": 0.018, "easy_axis": "c", "direction_is_clear_of_the_k_point_error": true, "anisotropy_field_T": 0.41, "magnetic_hardness_parameter": 0.45, "bound_on_the_energy_product_kJ_per_m3": 196, "spin_magnetisation_T": 1.01, "orbital_moments_μB": {"spins along c": {"Hf": 0.001, "Fe1": 0.047, "Fe2": 0.047, "Co1": 0.031, "Co2": 0.042, "Co3": 0.025, "Co4": 0.042, "Ga2": -0.002}, "spins along a": {"Hf": -0.005, "Fe1": 0.046, "Fe2": 0.044, "Co1": 0.036, "Co2": 0.043, "Co3": 0.021, "Co4": 0.043, "Ga2": -0.002}}}, "ground_state": {"method": "r²SCAN", "program": "dft", "energy_above_hull_meV_per_atom": 34, "magnetic_order": "ferromagnetic"}, "notes_on_the_results": {"notes": ["Spin–orbit coupling is added to the collinear state by second variation. In r²SCAN the spin moments within atomic spheres are Hf −0.18, Fe1 2.98, Fe2 2.98, Co1 1.21, Co2 1.36, Co3 0.83, Co4 1.39, Ga1 −0.06, Ga2 −0.04 μB. The magnetic atoms are taken to be those of Fe1, Fe2, Co1, Co2, Co3 and Co4.", "The easy axis is c. Spins at right angles to it, along a, cost 0.0179 meV per magnetic atom more, so K = 0.165 MJ/m³, to within about 0.020 from the k-points and how they are summed.", "In meV per magnetic atom, the energy along a less that along c is made of +0.0313 from spin–orbit coupling in second variation with smearing, −0.0043 from removing the smearing and −0.0091 from the dipolar fields between the atoms (without a sample's shape). Half the change in each element's spin–orbit energy is Hf +0.0215, Fe −0.0062, Co +0.0108, Ga +0.0023. That splits what two elements cause together equally between them, and would add up to the first part if second order were exact.", "Orbital moments are means over a site's atoms, projected on orthogonalised (Löwdin) atomic orbitals, in second variation, and positive where parallel to the atom's spin.", "The dipolar part is summed over the spin density of the run without spin–orbit coupling. It leaves out each atom's field on itself, taking an atom to be all the points that lie nearest to it. With touching spheres as the atoms, it would be −0.0090 meV per magnetic atom, in place of −0.0091.", "In its projected form, r²SCAN sees the spin density only along the direction that is being tested, so a tilt of the spins away from that direction has no exchange field.", "The finest k-mesh has 2,048 points. The directions' energies are summed on it by tetrahedra, which have no smearing but converge more slowly with the k-mesh. The density, the spin and orbital moments and the elements' shares have a Gaussian smearing of 0.1 eV. The PAW data and the cutoff, of 561 eV, are the defaults of the DFT code."]}, "run_times": {"this_property": ["r²SCAN single point (16 atoms, 256 k-points, spin-polarised): 46 s on 4 vCPUs (Intel Xeon).", "NumPy and SciPy, dipolar sum over the spin density: 13 s on 4 vCPUs (Intel Xeon).", "r²SCAN single point with force-theorem magnetic anisotropy, continued from the converged state, 2 runs (16 atoms, 256 k-points, spin-polarised): 2.7 min and 8.3 min (2,048-point k-mesh for the non-self-consistent bands) on 4 vCPUs (Intel Xeon).", "Together these used 48 vCPU-minutes."]}}